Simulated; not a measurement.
{"film": "amorphous As₂Se₃", "gas": "HCl", "bond": "Se–Se", "reaction": "Se–Se + HCl → Se–Cl + H–Se", "method": "Plane-wave PAW DFT in VASP 6.6.1, at Γ, in fixed periodic cells with one molecule and no spin. The learned potential PET-MAD, with D3(BJ), proposed paths from each bond's roomiest sides, chose the bonds that DFT repeats, and chose the optimiser's steps. r²SCAN+rVV10 converged every minimum and saddle on its own forces at 400 eV, and relaxed down both sides of each saddle. Vibrations, and the energies that an outcome or a doubt quotes, are also at those settings. The other energies are single points at those structures, at 600 eV and with harder PAW datasets for most non-metals, in r²SCAN+rVV10, r²SCAN, rev-vdW-DF2 and PBE0-D3(BJ), of which the last three may prefer other structures. The top and the products were also tried as a triplet and with opposed spins, in r²SCAN+rVV10.", "cells": "The film is modelled by 6 periodic cells, with no surface, which were chosen from 10 for a low energy and a wide gap. First a learned NEP potential quenched them from the melt at a median of about 0.5 K/ps under 0.3 GPa, and the learned PET-MAD-S 1.6 annealed those. r²SCAN, in an earlier build of our DFT code, then aged each by keeping whichever of over 100 local disturbances lowered it, and r²SCAN+rVV10 relaxed it to zero stress. This record uses 5 of them, with their atoms relaxed again in VASP.", "atoms_in_a_cell": {"As": 42, "Se": 63}, "check_against_measurements": "These reactions missed our check against the literature, which is thin, and covers only H₂O and H₂ at Si–O, Ge–O, Si–Si and Si–N. With zero-point energies, r²SCAN+rVV10's lowest energies of reaction were 0.5 to 1.6 eV under four measured enthalpies, in silica, a sodium silicate and amorphous silicon, with one sign right. That mean error of 1.1 eV, or 530% of their size, misses both our first mark of 35% and the looser 0.3 eV that replaced it. Looking afterwards, we found each measured value between our lowest and typical ones, so these quickly made cells' most strained bonds are probably weaker than those that such measurements see. Only two of three measured orders were right, as H₂ came out harder to free from silicon than from its nitride. Two barriers met their mark of 25% on average, which says little: H₂'s release from silicon was 36% too high, and SiO₂'s typical barrier for H₂O matched a value that a model only extrapolates from the growth of cracks.", "known_errors": "In 14 such reactions of small molecules, all four functionals put the top too low against CCSD(T), by 0.16 to 0.23 eV on average (12 to 18%). So their agreement doesn't bound the error, and a rate may be 10³ to 10⁴ times too high at 25 °C, though tunnelling would raise the true one. Their energies of reaction were 0.03 to 0.05 eV off (4 to 8%). At 26 bonds in films, none of them a sulphide or selenide, our second DFT code agreed in r²SCAN+rVV10 to about 0.01 eV (1 to 2%). So did a 2×2×2 mesh, but for In₂O₃ and silicon's Si–Si, where it was 0.05 to 0.08 eV higher (3 to 13%). The search can miss the molecule's lowest pose near a bond, which leaves a barrier too low. The rest is by the learned potential. In a cell twice as wide, tops moved by 0.05 eV on average (3%) and products by 0.08 eV (13%), mostly down. The choice of random bonds leaves a typical value unsure by about 0.2 eV (11% of a top, and 27% of an energy of reaction), and a lowest value depends on these cells' few most strained bonds. In eight cases of silicon's compounds with no metal, a search with twice the effort moved no lowest or median top or energy of reaction by over 0.07 eV (7% of their mean size).", "definitions": "The molecule H–Y splits across one of the film's bonds M–X, to give M–Y and X–H. Here M is Se, X is Se, and Y is the molecule's Cl. Energies over the free gas include the strain of making room in a cell of fixed volume, which a surface would spare, and which can outweigh the bonds' own energies in a dense film or for a large molecule. The molecule reacts alone, inside the film. A second molecule, a surface, a charge or a radical can lower the barrier greatly. Other reactions, as where H goes to an atom that isn't bonded to M, weren't searched, and may be easier or end lower. These products too may lie lower once they have moved further apart. The top is the path's highest saddle, and the barrier counts from the lowest minimum found before it, which is usually the intact molecule near the bond or bound to M. Its way through the film to that minimum isn't included, and may be the slower step. The potential also proposed other forms of the molecule and of the products near the path's two ends, and the ways between those and the path weren't followed. The energy of reaction is that of the products' lowest form found. Where the film relaxed lower once the gas was taken away, energies count from that. Rates are for one bond, by harmonic transition-state theory, with no tunnelling or back reaction. Only the molecule, M, X and X's own H vibrate, none more softly than 60 cm⁻¹. A prefactor goes with the barrier as given, and so holds the zero-point term. The rate at 1 bar is the rate once there times the chance that a molecule is there, in equilibrium with an ideal gas, and free energies have each gas at 1 bar. The film needn't last at these temperatures.", "search": "The cells have 38 such bonds, counting each from both ends. The potential searched 32 at random, and 5 more whose tops or products were their cell's lowest in a quicker look at the rest. At the random ones it found products that didn't last at 17, a saddle at 9, no path at 3, other bonds reacting too or instead at 2 and the molecule splitting at another bond first at 1. Those counts aren't DFT's. At each bond with a barrier the potential then tried eight more poses of the intact molecule, and any in which the film had moved far or settled was passed over. DFT relaxed the lowest if it looked likely to add at least 0.08 eV and a tenth to the barrier, beyond any lasting change of the film at the path's start. ", "summary_eV": {"the lowest top over the free gas": {"r²SCAN+rVV10": 0.68, "r²SCAN": 0.97, "rev-vdW-DF2": 0.43, "PBE0-D3(BJ)": 0.7}, "the barrier at the bond with the lowest top": {"r²SCAN+rVV10": 0.95, "r²SCAN": 0.97, "rev-vdW-DF2": 0.71, "PBE0-D3(BJ)": 1.01}, "the lowest energy of reaction": {"r²SCAN+rVV10": 0.26, "r²SCAN": 0.53, "rev-vdW-DF2": 0.14, "PBE0-D3(BJ)": 0.21}, "a typical top over the free gas": {"r²SCAN+rVV10": 1.21, "r²SCAN": 1.51, "rev-vdW-DF2": 0.96, "PBE0-D3(BJ)": 1.33, "note": "It's over 2 bonds. The potential found a path of this reaction's own at only 9 of 32 random bonds. A doubt at one of them: The path's stretches weren't all joined by saddles' own descents, so it may have a further hump."}, "a typical barrier": {"r²SCAN+rVV10": 1.45, "r²SCAN": 1.46, "rev-vdW-DF2": 1.22, "PBE0-D3(BJ)": 1.62, "note": "It's over 2 bonds. The potential found a path of this reaction's own at only 9 of 32 random bonds. A doubt at one of them: The path's stretches weren't all joined by saddles' own descents, so it may have a further hump."}, "a typical energy of reaction": {"r²SCAN+rVV10": 0.72, "r²SCAN": 1.0, "rev-vdW-DF2": 0.66, "PBE0-D3(BJ)": 0.6, "note": "It's over 2 bonds. The potential found a path of this reaction's own at only 9 of 32 random bonds. A rearrangement of the film's own is taken out of it."}}, "methods_agree_on": {"the sign of the lowest energy of reaction": true, "the sign of a typical energy of reaction": true, "the order of the bonds' tops": true, "the order of their energies of reaction": true}, "bonds": [{"cell": 1, "atoms_M_and_X": [58, 70], "chosen_for": "a low top", "outcome": "The path has 2 saddles. The barrier counts from another minimum of the molecule's, which lies 0.05 eV under the path's start. With the rest of the film held, the reacting atoms have no unstable vibration at the top, so their softest stands in for it, and any rate is rougher.", "over_the_free_gas_and_the_bare_film_eV": {"before the top": {"r²SCAN+rVV10": 0.21, "r²SCAN": 0.5, "rev-vdW-DF2": 0.18, "PBE0-D3(BJ)": 0.11}, "top": {"r²SCAN+rVV10": 0.95, "r²SCAN": 1.26, "rev-vdW-DF2": 0.64, "PBE0-D3(BJ)": 1.01}, "products": {"r²SCAN+rVV10": 0.52, "r²SCAN": 0.82, "rev-vdW-DF2": 0.44, "PBE0-D3(BJ)": 0.38}}, "barrier_eV": {"r²SCAN+rVV10": 0.74, "r²SCAN": 0.76, "rev-vdW-DF2": 0.46, "PBE0-D3(BJ)": 0.9}, "r²SCAN+rVV10": {"zero-point_energies_to_add_eV": {"before the top": 0.03, "top": 0.02, "products": 0.04}, "each_step's_start,_saddle_and_end_over_the_path's_start,_at_the_search's_settings,_eV": [[0.0, 0.67, 0.62], [0.62, 0.7, 0.66]], "bare_film": {"M's_neighbours_Å": "Se 2.36, As 2.46", "X's_neighbours_Å": "Se 2.36, As 2.41", "angles_at_X_from_M_degrees": [99], "distances_Å": {"M–X": 2.36}, "Bader_charges": {"M": -0.18, "X": -0.15}, "gap_at_Γ_eV": {"r²SCAN+rVV10": 1.53, "PBE0-D3(BJ)": 2.72}}, "before the top": {"distances_Å": {"M–X": 2.37, "M–Y": 3.67, "Y–H": 1.35, "X–H": 4.07}, "Bader_charges": {"M": -0.16, "X": -0.13, "Y": -0.43, "H": 0.32}, "Y's_neighbours_Å": "H 1.35", "gap_at_Γ_eV": {"r²SCAN+rVV10": 1.48, "PBE0-D3(BJ)": 2.66}}, "top": {"distances_Å": {"M–X": 2.86, "M–Y": 4.07, "Y–H": 2.81, "X–H": 1.48}, "Bader_charges": {"M": -0.12, "X": 0.03, "Y": -0.66, "H": 0.01}, "other_bonds_changed": {"made": {"Se–Se(M)": 1}}, "gap_at_Γ_eV": {"r²SCAN+rVV10": 1.29, "PBE0-D3(BJ)": 2.44}}, "products": {"distances_Å": {"M–X": 3.19, "M–Y": 2.23, "Y–H": 2.56, "X–H": 1.47}, "Bader_charges": {"M": 0.09, "X": -0.1, "Y": -0.38, "H": -0.02}, "Y's_neighbours_Å": "Se 2.23", "gap_at_Γ_eV": {"r²SCAN+rVV10": 1.44, "PBE0-D3(BJ)": 2.66}}, "atoms_about_M_at_the_top_Å": "Se(M) 0.00 0.00 0.00; As 0.68 -2.40 -0.41; Se 0.38 0.36 -2.53; Se(X) -0.77 0.38 2.73; H(H) -0.90 -1.02 3.18; Cl(Y) 1.89 -1.26 3.38; As -3.23 0.49 2.74; As 1.97 -4.02 2.93; Se -2.78 -2.70 3.77", "rates": {"25 °C": {"log10_prefactor_per_s": 12.8, "log10_rate_once_there_per_s": 0.3, "log10_rate_at_1_bar_per_s": -10.9, "its_range_over_the_methods": [-16.2, -5.8], "free_energy_of_reaction_eV": 0.96}, "400 °C": {"log10_prefactor_per_s": 12.9, "log10_rate_once_there_per_s": 7.3, "log10_rate_at_1_bar_per_s": -1.7, "its_range_over_the_methods": [-4.1, 0.5], "free_energy_of_reaction_eV": 1.48}, "900 °C": {"log10_prefactor_per_s": 12.9, "log10_rate_once_there_per_s": 9.7, "log10_rate_at_1_bar_per_s": 1.6, "its_range_over_the_methods": [0.2, 2.9], "free_energy_of_reaction_eV": 2.13}}}, "doubts": ["Some of these results are doubtful; see the notes after them."], "notes_on_the_results": {"doubts": ["The path's stretches weren't all joined by saddles' own descents, so it may have a further hump."]}}, {"cell": 2, "atoms_M_and_X": [43, 60], "chosen_for": "being typical", "outcome": "The path has one saddle. With the rest of the film held, the reacting atoms have no unstable vibration at the top, so their softest stands in for it, and any rate is rougher.", "over_the_free_gas_and_the_bare_film_eV": {"before the top": {"r²SCAN+rVV10": -0.18, "r²SCAN": 0.11, "rev-vdW-DF2": -0.22, "PBE0-D3(BJ)": -0.21}, "top": {"r²SCAN+rVV10": 1.39, "r²SCAN": 1.69, "rev-vdW-DF2": 1.17, "PBE0-D3(BJ)": 1.55}, "products": {"r²SCAN+rVV10": 1.05, "r²SCAN": 1.33, "rev-vdW-DF2": 1.07, "PBE0-D3(BJ)": 0.89}}, "barrier_eV": {"r²SCAN+rVV10": 1.56, "r²SCAN": 1.57, "rev-vdW-DF2": 1.39, "PBE0-D3(BJ)": 1.77}, "r²SCAN+rVV10": {"zero-point_energies_to_add_eV": {"before the top": 0.03, "top": 0.03, "products": 0.05}, "bare_film": {"M's_neighbours_Å": "Se 2.35, As 2.42", "X's_neighbours_Å": "Se 2.35, As 2.41", "angles_at_X_from_M_degrees": [103], "distances_Å": {"M–X": 2.35}, "Bader_charges": {"M": -0.16, "X": -0.16}, "gap_at_Γ_eV": {"r²SCAN+rVV10": 1.42, "PBE0-D3(BJ)": 2.62}}, "before the top": {"distances_Å": {"M–X": 2.36, "M–Y": 4.41, "Y–H": 1.35, "X–H": 2.1}, "Bader_charges": {"M": -0.15, "X": -0.17, "Y": -0.45, "H": 0.34}, "Y's_neighbours_Å": "H 1.35", "gap_at_Γ_eV": {"r²SCAN+rVV10": 1.36, "PBE0-D3(BJ)": 2.56}}, "top": {"distances_Å": {"M–X": 3.45, "M–Y": 2.8, "Y–H": 2.54, "X–H": 1.48}, "Bader_charges": {"M": -0.12, "X": -0.1, "Y": -0.55, "H": -0.02}, "other_bonds_changed": {"made": {"As–Se(M)": 1}}, "gap_at_Γ_eV": {"r²SCAN+rVV10": 0.61, "PBE0-D3(BJ)": 1.72}}, "products": {"distances_Å": {"M–X": 3.39, "M–Y": 2.21, "Y–H": 2.82, "X–H": 1.48}, "Bader_charges": {"M": 0.14, "X": -0.09, "Y": -0.36, "H": -0.04}, "Y's_neighbours_Å": "Se 2.21", "gap_at_Γ_eV": {"r²SCAN+rVV10": 1.32, "PBE0-D3(BJ)": 2.57}}, "atoms_about_M_at_the_top_Å": "Se(M) 0.00 0.00 0.00; As -0.80 -0.68 -2.18; As 1.24 -2.09 0.58; Cl(Y) 0.32 2.04 -1.89; H(H) -0.22 3.27 0.26; As 2.45 2.30 0.21; Se(X) 0.55 3.05 1.50; Se -2.59 4.30 1.43; Se -0.73 5.45 -1.59", "rates": {"25 °C": {"log10_prefactor_per_s": 12.7, "log10_rate_once_there_per_s": -13.7, "log10_rate_at_1_bar_per_s": -18.3, "its_range_over_the_methods": [-23.3, -14.6], "free_energy_of_reaction_eV": 1.5}, "400 °C": {"log10_prefactor_per_s": 12.8, "log10_rate_once_there_per_s": 1.1, "log10_rate_at_1_bar_per_s": -4.9, "its_range_over_the_methods": [-7.2, -3.3], "free_energy_of_reaction_eV": 2.03}, "900 °C": {"log10_prefactor_per_s": 12.9, "log10_rate_once_there_per_s": 6.2, "log10_rate_at_1_bar_per_s": -0.2, "its_range_over_the_methods": [-1.5, 0.7], "free_energy_of_reaction_eV": 2.7}}}}, {"cell": 4, "atoms_M_and_X": [48, 95], "chosen_for": "low products", "no_result": "r²SCAN+rVV10 gave no result here. The search hadn't ended after 201 DFT calculations."}, {"cell": 4, "atoms_M_and_X": [69, 84], "chosen_for": "a low top and being typical", "no_result": "r²SCAN+rVV10 gave no result here. The search hadn't ended after 154 DFT calculations."}, {"cell": 4, "atoms_M_and_X": [88, 98], "chosen_for": "being typical", "no_result": "r²SCAN+rVV10 gave no result here. The search hadn't ended after 141 DFT calculations."}, {"cell": 4, "atoms_M_and_X": [98, 88], "chosen_for": "being typical", "outcome": "The path has 2 saddles. The barrier counts from another minimum of the molecule's, which lies 0.68 eV under the path's start. With the molecule's atoms taken from the products, the film relaxes 0.16 eV under this bond's reference, so their energy counts from that film. The steps' energies, and any difference from the path's start or end, don't allow for that.", "over_the_free_gas_and_the_bare_film_eV": {"before the top": {"r²SCAN+rVV10": -0.3, "r²SCAN": -0.02, "rev-vdW-DF2": -0.32, "PBE0-D3(BJ)": -0.38}, "top": {"r²SCAN+rVV10": 1.03, "r²SCAN": 1.33, "rev-vdW-DF2": 0.74, "PBE0-D3(BJ)": 1.1}, "products": {"r²SCAN+rVV10": 0.39, "r²SCAN": 0.67, "rev-vdW-DF2": 0.25, "PBE0-D3(BJ)": 0.31}}, "barrier_eV": {"r²SCAN+rVV10": 1.33, "r²SCAN": 1.35, "rev-vdW-DF2": 1.06, "PBE0-D3(BJ)": 1.48}, "r²SCAN+rVV10": {"zero-point_energies_to_add_eV": {"before the top": 0.04, "top": 0.03, "products": 0.04}, "top's_imaginary_wavenumber_with_the_rest_of_the_film_held_per_cm": 35, "each_step's_start,_saddle_and_end_over_the_path's_start,_at_the_search's_settings,_eV": [[0.0, 0.65, 0.62], [0.62, 0.62, 0.56]], "bare_film": {"M's_neighbours_Å": "Se 2.33, As 2.43", "X's_neighbours_Å": "Se 2.33, As 2.45", "angles_at_X_from_M_degrees": [108], "distances_Å": {"M–X": 2.33}, "Bader_charges": {"M": -0.15, "X": -0.17}, "gap_at_Γ_eV": {"r²SCAN+rVV10": 1.32, "PBE0-D3(BJ)": 2.53}}, "before the top": {"distances_Å": {"M–X": 2.33, "M–Y": 4.88, "Y–H": 1.32, "X–H": 6.13}, "Bader_charges": {"M": -0.15, "X": -0.15, "Y": -0.41, "H": 0.32}, "Y's_neighbours_Å": "H 1.32", "gap_at_Γ_eV": {"r²SCAN+rVV10": 1.32, "PBE0-D3(BJ)": 2.54}}, "top": {"distances_Å": {"M–X": 2.43, "M–Y": 3.6, "Y–H": 2.49, "X–H": 1.49}, "Bader_charges": {"M": -0.13, "X": 0.18, "Y": -0.67, "H": 0.03}, "gap_at_Γ_eV": {"r²SCAN+rVV10": 1.16, "PBE0-D3(BJ)": 2.37}}, "products": {"distances_Å": {"M–X": 3.32, "M–Y": 2.25, "Y–H": 2.95, "X–H": 1.49}, "Bader_charges": {"M": 0.09, "X": -0.09, "Y": -0.4, "H": -0.03}, "Y's_neighbours_Å": "Se 2.25", "gap_at_Γ_eV": {"r²SCAN+rVV10": 1.35, "PBE0-D3(BJ)": 2.52}}, "atoms_about_M_at_the_top_Å": "Se(M) 0.00 0.00 0.00; Se(X) -1.01 -1.56 -1.56; As -1.39 0.11 2.05; H(H) -1.10 -0.55 -2.65; Cl(Y) -2.96 0.89 -1.83; As 1.00 -2.84 -2.47", "rates": {"25 °C": {"log10_prefactor_per_s": 12.6, "log10_rate_once_there_per_s": -9.8, "log10_rate_at_1_bar_per_s": -12.3, "its_range_over_the_methods": [-17.4, -7.5], "free_energy_of_reaction_eV": 0.85}, "400 °C": {"log10_prefactor_per_s": 12.6, "log10_rate_once_there_per_s": 2.7, "log10_rate_at_1_bar_per_s": -2.3, "its_range_over_the_methods": [-4.6, -0.2], "free_energy_of_reaction_eV": 1.38}, "900 °C": {"log10_prefactor_per_s": 12.6, "log10_rate_once_there_per_s": 6.9, "log10_rate_at_1_bar_per_s": 1.2, "its_range_over_the_methods": [-0.1, 2.4], "free_energy_of_reaction_eV": 2.06}}}, "doubts": ["Some of these results are doubtful; see the notes after them."], "notes_on_the_results": {"doubts": ["The path's stretches weren't all joined by saddles' own descents, so it may have a further hump."]}}, {"cell": 5, "atoms_M_and_X": [57, 52], "chosen_for": "being typical", "no_result": "r²SCAN+rVV10 gave no result here. The search hadn't ended after 134 DFT calculations."}, {"cell": 5, "atoms_M_and_X": [59, 77], "chosen_for": "a low top and low products", "outcome": "The path has 2 saddles. The barrier counts from another minimum of the molecule's, which lies 0.88 eV under the path's start.", "over_the_free_gas_and_the_bare_film_eV": {"before the top": {"r²SCAN+rVV10": -0.27, "r²SCAN": 0.0, "rev-vdW-DF2": -0.28, "PBE0-D3(BJ)": -0.31}, "top": {"r²SCAN+rVV10": 0.68, "r²SCAN": 0.97, "rev-vdW-DF2": 0.43, "PBE0-D3(BJ)": 0.7}, "products": {"r²SCAN+rVV10": 0.26, "r²SCAN": 0.53, "rev-vdW-DF2": 0.14, "PBE0-D3(BJ)": 0.21}}, "barrier_eV": {"r²SCAN+rVV10": 0.95, "r²SCAN": 0.97, "rev-vdW-DF2": 0.71, "PBE0-D3(BJ)": 1.01}, "r²SCAN+rVV10": {"zero-point_energies_to_add_eV": {"before the top": 0.03, "top": -0.01, "products": 0.04}, "top's_imaginary_wavenumber_with_the_rest_of_the_film_held_per_cm": 30, "each_step's_start,_saddle_and_end_over_the_path's_start,_at_the_search's_settings,_eV": [[0.0, 0.08, -0.63], [-0.63, -0.13, -0.35]], "bare_film": {"M's_neighbours_Å": "Se 2.35, As 2.45", "X's_neighbours_Å": "Se 2.35, As 2.42", "angles_at_X_from_M_degrees": [92], "distances_Å": {"M–X": 2.35}, "Bader_charges": {"M": -0.18, "X": -0.17}, "gap_at_Γ_eV": {"r²SCAN+rVV10": 1.4, "PBE0-D3(BJ)": 2.58}}, "before the top": {"distances_Å": {"M–X": 2.36, "M–Y": 5.94, "Y–H": 1.29, "X–H": 2.58}, "Bader_charges": {"M": -0.18, "X": -0.22, "Y": -0.33, "H": 0.3}, "Y's_neighbours_Å": "H 1.29", "gap_at_Γ_eV": {"r²SCAN+rVV10": 1.42, "PBE0-D3(BJ)": 2.59}}, "top": {"distances_Å": {"M–X": 2.55, "M–Y": 3.59, "Y–H": 1.71, "X–H": 1.62}, "Bader_charges": {"M": -0.14, "X": -0.14, "Y": -0.56, "H": 0.2}, "gap_at_Γ_eV": {"r²SCAN+rVV10": 1.35, "PBE0-D3(BJ)": 2.53}}, "products": {"distances_Å": {"M–X": 5.67, "M–Y": 2.29, "Y–H": 2.83, "X–H": 1.48}, "Bader_charges": {"M": 0.05, "X": -0.07, "Y": -0.45, "H": -0.06}, "Y's_neighbours_Å": "Se 2.29", "gap_at_Γ_eV": {"r²SCAN+rVV10": 1.34, "PBE0-D3(BJ)": 2.55}}, "atoms_about_M_at_the_top_Å": "Se(M) 0.00 0.00 0.00; As -0.90 1.85 -1.25; Se(X) -1.45 -0.28 2.08; Se 0.53 0.49 -2.73; H(H) -2.04 1.15 1.62; Cl(Y) -2.02 2.77 1.05; As 0.00 1.18 3.48; As -1.74 5.43 2.19", "rates": {"25 °C": {"log10_prefactor_per_s": 12.0, "log10_rate_once_there_per_s": -4.0, "log10_rate_at_1_bar_per_s": -6.4, "its_range_over_the_methods": [-11.2, -2.2], "free_energy_of_reaction_eV": 0.69}, "400 °C": {"log10_prefactor_per_s": 11.4, "log10_rate_once_there_per_s": 4.3, "log10_rate_at_1_bar_per_s": -0.2, "its_range_over_the_methods": [-2.3, 1.7], "free_energy_of_reaction_eV": 1.18}, "900 °C": {"log10_prefactor_per_s": 11.2, "log10_rate_once_there_per_s": 7.2, "log10_rate_at_1_bar_per_s": 2.1, "its_range_over_the_methods": [0.9, 3.2], "free_energy_of_reaction_eV": 1.8}}}}], "run_times": ["r²SCAN+rVV10 relaxation of the film alone, in VASP, 5 runs (105 atoms): 511 to 1,523 s each on 16 vCPUs (AMD EPYC, Intel Xeon).", "a search for the reaction's paths with the learned potential PET-MAD and D3(BJ), 5 runs (107 atoms): 934 to 4,029 s each on 8 vCPUs (Intel Xeon).", "r²SCAN+rVV10 search for the saddle and its two sides, in VASP, with the learned potential PET-MAD choosing the steps, 8 runs (107 atoms): 8,313 to 29,035 s each on 16 vCPUs (AMD EPYC, Intel Xeon).", "r²SCAN+rVV10 relaxation of the products, in VASP, with the learned potential PET-MAD choosing the steps, 8 runs (107 atoms): 528 to 1,843 s each on 16 vCPUs (AMD EPYC, Intel Xeon).", "r²SCAN+rVV10 relaxation of the film once the gas is taken out, in VASP, with the learned potential PET-MAD choosing the steps, 5 runs (105 atoms): 824 to 1,668 s each on 16 vCPUs (AMD EPYC, Intel Xeon).", "a search for the molecule's other poses with the learned potential PET-MAD and D3(BJ), 4 runs (107 atoms): 49 to 119 s each on 4 vCPUs (AMD EPYC).", "r²SCAN+rVV10 relaxation of the intact molecule, in VASP, with the learned potential PET-MAD choosing the steps (107 atoms): 228 s on 16 vCPUs (AMD EPYC).", "single points in r²SCAN+rVV10, then rev-vdW-DF2, then r²SCAN, then PBE0-D3(BJ), in VASP, 18 runs (2 to 107 atoms): 176 to 9,293 s each on 16 vCPUs (AMD EPYC, Intel Xeon).", "r²SCAN+rVV10 vibrations of the reacting atoms, by finite differences, in VASP, 16 runs (105 to 107 atoms): 1,148 to 6,072 s each on 16 vCPUs (AMD EPYC, Intel Xeon).", "r²SCAN+rVV10 single points with no spin, opposed spins and as a triplet, in VASP, 8 runs (107 atoms): 717 to 2,845 s each on 16 vCPUs (AMD EPYC, Intel Xeon).", "r²SCAN+rVV10 single points with no spin, as a triplet and with opposed spins on the triplet's largest moments, in VASP (107 atoms): 1,885 s on 16 vCPUs (AMD EPYC).", "r²SCAN+rVV10 relaxation and vibrations of the free gas, in VASP (2 atoms): 303 s on 16 vCPUs (Intel Xeon)."]}